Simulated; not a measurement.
{"formula": "MgRhCuIn", "space_group": "Pmmm", "property": "electric field gradients and quadrupole couplings", "method": {"name": "r²SCAN", "program": "dft", "known_error": "In our tests on 74 crystals, 83 quadrupole couplings of various elements lay typically 10% from the measured ones, and within 25% four times in five, though small ones can be far off."}, "notes": ["The gradients are for atoms at rest. Vzz is the tensor's principal value of largest size. A coupling is the size of eQVzz/h, for the isotope's tabulated quadrupole moment Q (Stone, IAEA, INDC(NDS)-0833, 2021).", "Spin–orbit coupling is left out, which can move the gradients at and beside In. In our tests it moved some heavy elements' by next to nothing, and Bi's in Bi₂Se₃ by over half."], "caution": "Some of these results are doubtful; see the notes after them.", "structure": {"cell": {"a": 3.288, "b": 4.338, "c": 4.391}, "sites": [["Mg", "1a", 0, 0, 0], ["Rh", "1f", 0.5, 0.5, 0], ["Cu", "1d", 0.5, 0, 0.5], ["In", "1g", 0, 0.5, 0.5]], "relaxed_in": "r²SCAN", "starting_structure": "a calculated one from the Alexandria database"}, "values": {"sites": {"Mg": {"Vzz_1e21_V_per_m2": 1.14, "asymmetry": 0.29, "isotope": "25Mg", "quadrupole_coupling_size_MHz": 5.5, "highest_NQR_line_MHz": 1.62}, "Rh": {"Vzz_1e21_V_per_m2": -2.02, "asymmetry": 0.78}, "Cu": {"Vzz_1e21_V_per_m2": 2.87, "asymmetry": 0.27, "Vzz_axis": "along a", "isotope": "63Cu", "quadrupole_coupling_size_MHz": 15.3, "highest_NQR_line_MHz": 7.73}, "In": {"Vzz_1e21_V_per_m2": -9.87, "asymmetry": 0.04, "isotope": "115In", "quadrupole_coupling_size_MHz": 184, "highest_NQR_line_MHz": 30.7}}}, "ground_state": {"method": "r²SCAN", "program": "dft", "energy_above_hull_meV_per_atom": 60, "magnetic_order": "none"}, "notes_on_the_results": {"notes": ["By Löwdin's projections, Cu's d orbitals hold 9.80 electrons, and dxy + dx²−y² − (dxz + dyz)/2 − dz² is +0.01, with z along the axis of Vzz. These counts move charge from anions to cations, so they compare only between sites with like neighbours, and to about 0.03 electron. A positive imbalance makes Vzz more positive, but uneven p orbitals, which aren't counted, often outweigh it.", "At Mg, Rh and In, a coarser mesh of k-points may change the gradient by up to a quarter, or by 0.04 × 10²¹ V/m² where it is small."]}, "run_times": {"this_property": ["r²SCAN single point with electric field gradients, 2 runs (4 atoms): 9 s (6,084 k-points) and 57 s (15,552 k-points) on 16 vCPUs.", "r²SCAN single point (4 atoms, 3,300 k-points): 52 s on 4 vCPUs (Intel Xeon).", "Together these used 21 vCPU-minutes."]}}